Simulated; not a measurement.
{"material": "amorphous Zr₈₃Hf₁₇ oxide", "nominal_atomic_percent": {"Hf": 5.67, "O": 66.67, "Zr": 27.67}, "how_its_cells_were_made": "The learned potential PET-MAD-S 1.6 cooled 6 melts of about 101 atoms (starting temperature 3600 to 4400 K) at 80 to 290 K/ps, with its pressure corrected to DFT's, to 45% of their starting temperature, and then to 300 K in a few ps. VASP, in r²SCAN+rVV10 without spin, then relaxed each glass's atoms and volume at 0 K. Springs kept the hot anions from pairing. So fast a quench leaves more disorder than a real glass has, and the composition may really crystallise or unmix.", "cells": 6, "density": {"method": "The volume that VASP's r²SCAN+rVV10 gave after the learned potential's quench.", "known_error": "It was 4% from the measured density (root mean square) in 45 oxide glasses and dense films.", "g_per_cm3": 6.09}, "thermal_conductivity": {"method": "Calculated by the harmonic theory of Allen and Feldman, in r²SCAN+rVV10 without spin, by our plane-wave PAW DFT code. That relaxed each cell's atoms again at its volume, to 0.003 eV/Å, and found its force constants by perturbation theory, at 500 eV and Γ. They were interpolated to 4×4×4 wavevectors, with the long-ranged forces of the Born charges. A mode's diffusivity sums its couplings to the others by the heat flux, and we gave that sum's delta function a Gaussian's standard deviation of 1.1 meV, which is four spacings of the lower half of the modes. The modes have Bose–Einstein statistics, and the structure is frozen at every temperature. Anharmonicity, the long free paths of sound waves, any electrons' heat and a film's interfaces are left out.", "known_error": "It usually reads low, and it failed its check on films. For about 55 bulk oxide glasses at room temperature, it gave a median 0.8 of the measured value, and 0.65 to 1.1 for eight in ten. About a quarter of those were measured as diffusivities, which we multiplied by our own heat capacities. For 19 oxide and nitride films the median was 0.8 too, but that range was 0.5 to 1.6, and it predicted the changes between one laboratory's films no better than assuming none. In–Zn and In–Ga–Zn oxides read 0.45 to 0.75, and no oxide of Hf or Zr could be checked. Other temperatures are nearly unchecked, and the cold values can be much lower still, as Si₃N₄'s was at 100 K.", "numerical_tests": "In tests on three to fourteen oxide cells each, other k-points, a higher cutoff or HSE06 moved the value at 300 K by under 2%. Twice the atoms moved Al₂O₃'s by 2%, and SiO₂'s by −1 ± 8%. VASP's force constants, with our own sum, agreed within 3% in two cells.", "at_300_k_w_per_m_k": 0.964, "its_standard_error_over_the_cells": 0.01, "by_cell_at_300_k_w_per_m_k": {"1": 0.994, "2": 0.96, "3": 0.921, "4": 1.01, "5": 0.947, "6": 0.954}, "thermal_diffusivity_at_300_k_mm2_per_s": 0.384, "by_temperature_w_per_m_k": {"100 K": 0.453, "150 K": 0.651, "200 K": 0.793, "250 K": 0.894, "300 K": 0.964, "400 K": 1.05, "500 K": 1.1, "600 K": 1.13}}, "minimum_thermal_conductivity": {"method": "Cahill and Pohl's formula, for comparison, with the speeds of sound from Voigt's averages of VASP's r²SCAN+rVV10 elastic constants. For those a learned potential proposed how the ions follow a strain.", "known_error": "For about 75 oxides and nitrides, the value at 300 K was a median 1.0 times the measured one, and 0.7 to 1.6 for eight in ten. Such cells' Young's moduli average about a fifth under the measured ones, so the speeds are probably a tenth low.", "longitudinal_and_transverse_speeds_km_per_s": [5.69, 3.0], "at_300_k_w_per_m_k": 1.0, "at_high_temperature_w_per_m_k": 1.2}, "thermodynamics": {"method": "Our harmonic sums over the same r²SCAN+rVV10 modes of our DFT code, at constant volume.", "known_error": "They weren't checked against measurements. They leave out anharmonicity, expansion, the glass transition and the configurational entropy.", "heat_capacity_j_per_g_k": {"100 K": 0.159, "150 K": 0.25, "200 K": 0.322, "250 K": 0.374, "300 K": 0.412, "400 K": 0.459, "500 K": 0.486, "600 K": 0.502}, "vibrational_entropy_at_300_k_j_per_k_and_mole_of_atoms": 18.9, "zero_point_energy_mev_per_atom": 68.1}, "vibrations": {"method": "Our sums over the same harmonic r²SCAN+rVV10 modes and Allen–Feldman diffusivities of our DFT code, with the cells pooled. A participation ratio is 1 where all atoms share a mode's energy equally.", "known_error": "They weren't checked against measurements. In four cells of various glasses, VASP's wavenumbers agreed within about 5 cm⁻¹ (root mean square). So small a cell describes the lowest band poorly, and overstates a localised mode's participation ratio.", "columns": ["per cent of the modes", "their mean diffusivity in mm²/s", "per cent of the conductivity at 300 K", "their mean participation ratio at Γ", "per cent of the infrared intensity at Γ, by the Born charges of every cell"], "by_wavenumber_per_cm": {"0 to 50": [1.0, 1.208, 4.3, 0.17, 0.1], "50 to 100": [5.6, 0.602, 11.5, 0.25, 0.8], "100 to 150": [8.8, 0.472, 13.9, 0.29, 1.6], "150 to 200": [9.0, 0.434, 12.7, 0.36, 3.3], "200 to 250": [9.0, 0.379, 10.7, 0.41, 6.5], "250 to 300": [9.0, 0.352, 9.4, 0.44, 11.4], "300 to 350": [8.4, 0.325, 7.6, 0.44, 16.8], "350 to 400": [7.5, 0.332, 6.6, 0.41, 15.1], "400 to 450": [7.7, 0.334, 6.3, 0.39, 14.4], "450 to 500": [7.5, 0.313, 5.3, 0.37, 9.2], "500 to 550": [7.1, 0.28, 4.1, 0.34, 8.8], "550 to 600": [5.6, 0.267, 2.9, 0.3, 5.3], "600 to 650": [3.0, 0.24, 1.2, 0.28, 2.0], "650 to 700": [3.5, 0.285, 1.5, 0.31, 1.5], "700 to 750": [3.6, 0.287, 1.4, 0.24, 1.3], "750 to 800": [2.6, 0.184, 0.6, 0.15, 1.1], "800 to 850": [0.9, 0.088, 0.1, 0.06, 0.6], "850 to 900": [0.1, 0.125, 0.0, 0.02, 0.2]}}, "dielectric_response": {"method": "Perturbation theory in r²SCAN+rVV10 by our DFT code, on a shifted 2×2×2 mesh, with the ions' part from the harmonic modes at Γ. One soft mode can dominate that part in a cell, so these are medians over every cell.", "known_error": "These weren't themselves checked against measurements. In 356 oxide cells both constants were a median 2% above those of a method in VASP, whose static constant erred by about 25% against measured oxides. That one was 1.6 to 1.8 times too high for five of nine films with much La or Zr, and only 0.4 to 0.6 of the four highest measured constants, those of Nb₂O₅, SrTa₂O₆, LaLuO₃ and a bismuth borate.", "electronic_dielectric_constant": 4.59, "static_dielectric_constant": 21.7, "mean_born_charges_e": {"Hf": 5.13, "O": -2.57, "Zr": 5.14}}, "notes_on_the_results": {"remarks": ["3 of the 6 melts showed Bragg peaks at first, and ended amorphous only when cooled again, faster."]}, "run_times": ["r²SCAN+rVV10 relaxation, perturbation theory with a field and Allen–Feldman sums in our DFT code, 6 runs (99 to 102 atoms): 523 to 708 s each on 16 vCPUs (AMD EPYC)."]}